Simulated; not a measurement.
{"formula": "SrPd4Bi12", "space_group": "Im-3", "property": "relaxed structure and formation energy", "method": {"name": "r²SCAN+rVV10", "program": "dft"}, "notes": ["A learned potential took the relaxation's first steps, and DFT finished it. No distortion of lower symmetry was looked for, except any that an order of spins or orbitals brings, so the crystal may be unstable against one.", "The values with spin–orbit coupling rest on a further run, with no atom moved. All the others leave it out. In our tests on four compounds of Pb, formation energies lay 0.12 eV per atom below measured enthalpies on average without the coupling, and 0.03 below with it.", "The hull is built from a list of measured and predicted phases of these elements, in the same method. Most of those were relaxed by a learned potential and then loosely by DFT, which in a few left the potential's cell as it was.", "In our tests the cohesive energies of 22 transition metals missed by 0.4 eV per atom on average, and a compound carries its elements' errors in proportion.", "Without spin–orbit coupling, which lowers free atoms of Tl, Pb, Bi and Po, the cohesive energy is too high.", "The states at the Fermi level are averaged over about 0.1 eV.", "The formation energy is relative to fcc Sr (ferromagnetic in r²SCAN+rVV10, unlike the real metal; the moments lower that metal by about 8 meV per Sr atom), fcc Pd (ferromagnetic in r²SCAN+rVV10, unlike the real metal; the moments lower that metal by about 10 meV per Pd atom) and rhombohedral Bi.", "Our list of phases has no other structure of this formula, so none was compared."], "structure": {"cell": {"a": 9.9}, "sites": [["Sr", "2a", 0, 0, 0], ["Pd", "8c", 0.25, 0.25, 0.25], ["Bi", "24g", 0, 0.1592, 0.3394]], "relaxed_in": "r²SCAN+rVV10", "before_relaxation": {"source": "a calculated one from the Alexandria database", "space_group": "Im-3", "cell": {"a": 10.026}, "sites": [["Sr", "2a", 0, 0, 0], ["Pd", "8c", 0.25, 0.25, 0.25], ["Bi", "24g", 0, 0.1598, 0.3394]]}}, "values": {"formation_energy_eV_per_atom": -0.268, "energy_above_hull_meV_per_atom": 17, "cohesive_energy_eV_per_atom": 3.23, "band_gap_eV": 0.0, "states_at_fermi_level_per_eV_per_atom": 0.52, "unenhanced_sommerfeld_coefficient_mJ_per_K2_per_mol_of_atoms": 1.22, "density_g_per_cm3": 10.34, "volume_Å3_per_atom": 28.54, "magnetic_order": "none", "formation_energy_with_spin_orbit_eV_per_atom": -0.234, "band_gap_with_spin_orbit_eV": 0.0, "states_at_fermi_level_with_spin_orbit_per_eV_per_atom": 0.42, "dimensions_of_bonding": 3, "is_polar": false, "nearest_neighbours_Å": {"Pd–Bi": 2.78, "Sr–Bi": 3.71}, "neighbours": {"Sr": "12 Bi at 3.71 Å [distorted icosahedron]", "Pd": "6 Bi at 2.78 Å [octahedron, angles 84 to 96°]", "Bi": "2 Pd at 2.78 Å (126° apart), 2 Bi at 3.15 and 3.18 Å and 1 Sr at 3.71 Å"}, "lowest_mixture_of_other_formulas": [{"formula": "PdBi2", "space_group": "Fm-3m", "share_of_atoms": 0.706, "formation_energy_eV_per_atom": -0.222, "structure_is_from": "Alexandria"}, {"formula": "SrBi2", "space_group": "P2_1/m", "share_of_atoms": 0.176, "formation_energy_eV_per_atom": -0.726, "structure_is_by_analogy": true}, {"formula": "Bi", "share_of_atoms": 0.118}], "energy_above_that_mixture_meV_per_atom": 17}, "notes_on_the_results": {"notes": ["The PdBi₂ in the mixture lies 8 meV per atom below a measured form, which is in space group C2/m (COD 9012855).", "The relaxed crystal is itself among the listed phases, one from Alexandria.", "No lower state came from starting with parallel or opposed spins."], "on_the_method": {"known_error": "On compounds with a large volume per atom in our tests, it missed measured formation enthalpies by 0.06 eV per atom and volumes by 1.7% on average. Its competing phases and elements may have used any of our builds. Put on one zero, their energies agreed within 0.13 meV per atom in nine of ten, but about one magnetic run in fifty ended in another state."}}, "run_times": {"relaxation_and_ground_state": ["The learned potential PET-MAD, first guess at the structure, which DFT may not use (17 atoms): 11 s on 4 vCPUs (AMD EPYC).", "r²SCAN+rVV10 single point, 2 runs (17 atoms): 11 s (4×4×4 k-mesh, light settings) and 16 s (3×3×3 k-mesh, spin-polarised) on 4 vCPUs (AMD EPYC).", "r²SCAN+rVV10 single point, 6 runs: from 8 s (17 atoms, 4×4×4 k-mesh, spin-polarised, light settings) to 23 s (34 atoms, 32 k-points, spin-polarised, light settings) on 16 vCPUs (AMD EPYC), summing to 75 s.", "r²SCAN+rVV10 relaxation (17 atoms, 5×5×5 k-mesh, 5 steps): 13 s on 16 vCPUs (AMD EPYC).", "r²SCAN+rVV10 single point with band energies (17 atoms, 5×5×5 k-mesh, bands at 35 k-points): 14 s on 16 vCPUs (AMD EPYC).", "r²SCAN+rVV10 single point with density of states (17 atoms, 32 k-points, 256-point k-mesh for the density of states): 10 s on 16 vCPUs (AMD EPYC).", "r²SCAN+rVV10+SOC single point with density of states (17 atoms, 32 k-points, 256-point k-mesh for the density of states): 24 s on 16 vCPUs (AMD EPYC).", "Together these used 39 vCPU-minutes."]}}